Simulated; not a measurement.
{"formula": "CsTlY2S4", "space_group": "P-6m2", "property": "Bader charges", "method": {"name": "r²SCAN+rVV10, with Bader's analysis of the density", "program": "our DFT code", "known_error": "In our tests on over 100 crystals, our DFT code's and VASP's mean charges of an element differed by 0.01 e in the median, and by about 0.3 e at most, in perchlorates, where our DFT code's match a calculation with all the electrons."}, "notes": ["Sites are numbered by element in the order of the structure's list, and are given only where an element's atoms differ by 0.05 e or more.", "A Bader charge is not an oxidation state: in a salt it's usually smaller, and in an alloy it also counts how the atoms share the space.", "Our own script averages the atoms' charges, and gives any maximum of the density on a bond between two like atoms of a non-metal or metalloid to those atoms.", "The values leave out spin–orbit coupling.", "The remaining notes are on the crystal's structure and ground state.", "The gap in r²SCAN+rVV10 is typically 20 to 30% too narrow, by our tests.", "With spin–orbit coupling a gap in r²SCAN+rVV10 is usually too narrow, so it needn't be nearer the real one than the gap without."], "values": {"mean_charges_e": {"Cs": 0.78, "Tl": 0.62, "Y": 2.03, "S": -1.36}, "charges_of_unlike_sites_e": {"S1": -1.32, "S2": -1.41}, "mean_basin_volumes_Å3": {"Cs": 34.4, "Tl": 29.8, "Y": 14.6, "S": 30.9}}, "structure": {"cell": {"a": 4.025, "c": 15.469}, "sites": [["Cs", "1a", 0, 0, 0], ["Tl", "1d", "1/3", "2/3", 0.5], ["Y", "2i", "2/3", "1/3", 0.2601], ["S", "2g", 0, 0, 0.3557], ["S", "2h", "1/3", "2/3", 0.1641]], "relaxed_in": "r²SCAN+rVV10", "starting_structure": "a calculated one from the Open Quantum Materials Database"}, "ground_state": {"method": "r²SCAN+rVV10", "program": "our DFT code", "energy_above_hull_meV_per_atom": 2, "magnetic_order": "none"}, "run_times": {"this_property": ["Our DFT code, r²SCAN+rVV10 single point with Bader charges (8 atoms, 243 k-points): 23 s on 4 vCPUs (Intel Xeon)."]}}